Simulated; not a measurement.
{"formula": "RhSF", "space_group": "P3m1", "property": "point defect", "of": {"defect": "F vacancy"}, "method": {"name": "r²SCAN+rVV10 supercell at one k-point, searched from several starting structures in PBEsol, corrected for its size, and set against HSE06's band edges", "program": "VASP 6.6.1, with our DFT code for the band edges and the permittivity, and pydefect 0.10.1 for the correction", "known_error": "Seven anion vacancies' levels were 0.6 eV from measured ones on average; formation energies were 0.5 eV off for Schottky and Frenkel pairs, nearly all in halides, and a like calculation of neutral oxygen vacancies was 0.8 eV off."}, "notes": ["Charges from +1 to −1 were calculated, in a supercell of 54 atoms whose images lie 9.8 Å apart. There, at one mean-value k-point, away from Γ, VASP relaxed five defect structures with PBEsol, and then, with r²SCAN+rVV10, the best at each charge that the defect held. A relaxation stops, often at its first step in the second functional, once it is predicted to gain under 4 meV more in the first or 8 meV in the second, and that gain is counted. One that runs out of steps may have up to 50 meV left. The size correction (after Kumagai and Oba) uses a static permittivity of 5.0 to 17.5 by axis.", "This method has missed carriers that trap themselves on low-spin Co in its oxides, so it may miss one on Rh here, and a level near a band edge may in truth be deeper.", "F₂ is taken as no richer than at 1000 K and 1 bar, and all else is at 0 K.", "The remaining notes are on the crystal's structure and ground state.", "In our tests on compounds of Rh, Ir, Pd, Pt or Au with oxygen or a halogen, the gap in r²SCAN+rVV10 was typically 30 to 50% narrower than HSE06's, which may itself be too wide."], "caution": "Some of these results are doubtful; see the notes after them.", "values": {"host_band_gap_eV": 2.05, "stable_charges": [0, -1], "further_charges_may_be_stable": true, "transition_levels": [{"charges": "0/-1", "above_valence_band_eV": null, "below_conduction_band_eV": null}], "formation_energy_with_fermi_level_at_valence_band_top_eV": {"0": 1.35, "-1": null}, "formation_energy_with_fermi_level_in_mid_gap_eV": 1.35, "growth_for_these_energies": {"favours_the_defect": "most", "chemical_potentials_from_elements_at_0_K_eV": {"F": -2.49}, "in_equilibrium_with": ["solid Rh₁₇S₁₅ from the Materials Project", "solid Rh₃S₄ from the Materials Project"]}, "opposite_growth": {"chemical_potentials_from_elements_at_0_K_eV": {"F": -2.17}, "in_equilibrium_with": ["solid RhF₃ from the Materials Project", "solid SF₆ from the Materials Project"], "adds_to_formation_energy_eV": 0.31}, "unpaired_electrons": {"0": 1, "-1": 0}}, "structure": {"cell": {"a": 3.276, "c": 4.817}, "sites": [["Rh", "1a", 0, 0, 0], ["S", "1b", "1/3", "2/3", 0.2467], ["F", "1c", "2/3", "1/3", 0.7524]], "relaxed_in": "r²SCAN+rVV10", "starting_structure": "a guess, made by putting other elements into another crystal's structure, and relaxing or resizing it with learned potentials"}, "ground_state": {"method": "r²SCAN+rVV10", "program": "our DFT code", "energy_above_hull_meV_per_atom": 0, "magnetic_order": "none"}, "notes_on_the_results": {"notes": ["Aligned by the mean electrostatic potential, HSE06's valence-band top lies 0.64 eV below r²SCAN+rVV10's, and its conduction-band bottom 0.24 eV above r²SCAN+rVV10's, whose gap is 1.17 eV with the supercell's settings. Unless it is said below, a deep level stays put while those edges move, so its depth changes by that edge's shift.", "It isn't clear whether one of its orbitals shifts with a band edge from r²SCAN to HSE06, which leaves its acceptor level (between 1.41 and 1.88 eV above the valence-band top) unsettled.", "At a charge of 0, with one unpaired electron and 84% of the atoms' spin on five Rh and three S, its 3 nearest Rh (at first 2.24 Å away) move about 0.05 Å inwards. At a charge of −1, its 3 nearest Rh (at first 2.24 Å away) move about 0.1 Å inwards.", "At a charge of −1 the defect can capture a hole from the valence-band top, which frees 1.41 eV. Its luminescence isn't settled, since its level (0/−1) turns on whether one of its orbitals moves with a band edge, which is in doubt, so these numbers are only for information. The atoms then move, by 1.7 amu^½ Å in mass-weighted distance, and give 0.18 eV to phonons, so the emission peaks at 1.22 eV. Of that relaxation, 0.07 eV is the correction for the cell's size, mostly for the ions' polarisation beyond it. The motion and its forces are only those within the cell. By the forces that set off that motion, the phonons' mean energy is 34 meV, and so the Huang–Rhys factor is 5.4. That makes the band 0.19 eV wide at half its height in the cold, and 0.24 eV at 300 K. The two states' parabolas cross 2.0 eV up, which is the classical barrier to capture without light. Any error in HSE06's gap passes into these energies.", "These numbers aren't settled, and are only for information. With the Fermi level at the valence-band top, the formation energy came out at 2.75 eV at a charge of −1. Counted from the valence-band top, the runs put the level (0/−1) at 1.41 eV."]}, "run_times": {"this_property": ["Our DFT code, r²SCAN single point, 2 runs (3 atoms): 3 s (972 k-points) and 4 s (240 k-points) on 4 vCPUs.", "Our DFT code, r²SCAN single point with band energies, 3 runs (3 atoms, 240 k-points): from 3 s (bands at 17 k-points) to 6 s (bands at 193 k-points) on 4 vCPUs (AMD EPYC), summing to 13 s.", "Our DFT code, HSE06 single point with band energies (3 atoms, 384 k-points, bands at 3 k-points): 14 s on 16 vCPUs (Intel Xeon).", "Our DFT code, r²SCAN single point with band energies (3 atoms, 450 k-points, bands at 4 k-points): 7 s on 4 vCPUs (Intel Xeon).", "Our DFT code, r²SCAN DFPT Γ-point phonons, permittivity and Born charges with their ground state (3 atoms, 384 k-points, further k-points of its own for the field's response): 19 s on 4 vCPUs (Intel Xeon).", "pydefect, finite-size charge corrections, 5 runs: 3 s each on 4 vCPUs (AMD EPYC), summing to 15 s.", "Its runs, timed or not, include those on the perfect crystal, and any on an element, but not those behind its hull of competing phases."]}}